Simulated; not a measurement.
{"formula": "ScIn3S6", "space_group": "R3", "property": "second-order optical susceptibility", "method": {"name": "r²SCAN perturbation theory to third order, for the electrons at low frequency with the ions held", "program": "The DFT code, with our own scripts for the figures over directions", "known_error": "In our tests on 17 crystals with gaps over 1.5 eV in r²SCAN, a main entry was typically 15% from the one measured with infrared light and at worst 3 times it, in NaNO₂, and small entries were far rougher."}, "notes": ["The response has local fields but no excitons, and keeps r²SCAN's own gap, which is about 2.0 eV on its k-mesh, though a mesh can miss the band edges.", "d is half of χ⁽²⁾, in Voigt's notation with x along a and z along c. Symmetry, and Kleinman's at low frequency, gives the entries that aren't listed, and all change sign in the inverted crystal.", "A powder's d is Kurtz and Perry's root mean square over orientations, which ignores phase matching. The largest d is a size, without its sign.", "The remaining notes are on the crystal's structure and ground state.", "The gap in r²SCAN is typically 20 to 30% too narrow, by our tests."], "structure": {"cell": {"a": 6.57, "c": 17.694}, "sites": [["Sc", "3a", 0, 0, 0], ["In", "3a", 0, 0, 0.2049], ["In", "3a", 0, 0, 0.4971], ["In", "3a", 0, 0, 0.7025], ["S", "9b", 0.0022, 0.701, 0.0978], ["S", "9b", 0.0077, 0.3085, 0.5984]], "relaxed_in": "r²SCAN", "starting_structure": "a calculated one from the Alexandria database"}, "values": {"powder_d_pm_per_V": 5.56, "largest_d_with_pump_and_harmonic_polarised_alike_pm_per_V": 7.75, "light_polarised_for_that_d": "at θ = 85° from z and φ = 36° from x", "d_pm_per_V": {"d22": 7.33, "d33": -3.34, "d11": 2.26, "d31": -0.64}, "refractive_indices_for_light_polarised": {"across c": 2.791, "along c": 2.77}, "miller_ratio_pm_per_V": 0.018}, "ground_state": {"method": "r²SCAN", "program": "dft", "energy_above_hull_meV_per_atom": 38, "magnetic_order": "none"}, "notes_on_the_results": {"notes": ["Miller's ratio is the powder's d over the cube of the mean linear susceptibility. The run bounds its own numerical error at 0.07 pm/V in an entry of d."]}, "run_times": {"this_property": ["r²SCAN DFPT Raman tensors and χ⁽²⁾ with their ground state (10 atoms, 4×4×4 k-mesh, 6×6×6 k-mesh for the density and further k-points of its own for the field's response): 2.8 min on 16 vCPUs (AMD EPYC)."]}}